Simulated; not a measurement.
{"formula": "CsF", "space_group": "Fm-3m", "property": "the electronic and static permittivities, Born charges and optical vibrations at Γ", "method": {"name": "the dielectric response, starting from the crystal as relaxed in revPBE+D3", "program": "our DFT code", "run_in": "revPBE+D3", "as_run": ["Our DFT code calculated the response to a field and the vibrations at Γ by perturbation theory in revPBE+D3, for the relaxed crystal."], "by_quantity": ["birefringence: revPBE+D3, of the electrons alone, at long wavelengths; in size", "refractive index: revPBE+D3, of the electrons alone, at long wavelengths"], "in_general": "Perturbation theory gives the electronic permittivity and, except in most magnets, the Born charges. Where it can't take the ground state's functional, another stands in. Harmonic vibrations give the ions' part. Against measurements, r²SCAN's electronic permittivity was typically 5% off (HSE06's 2%), at worst 31% high or 66% low, and the top frequency 3%. Across 120 crystals, r²SCAN's static permittivity was typically 4% off below 20, and 21% above. Our DFT code gives the electrons' response and force constants. A repeat uses VASP. Our own scripts take slopes where runs give only forces or Berry phases, impose symmetry and sum rules, find the modes, and apply Gonze and Lee's formulas."}, "notes": ["Our DFT code calculated the response to a field and the vibrations at Γ by perturbation theory in revPBE+D3, for the relaxed crystal."], "structure": {"cell": {"a": 6.153}, "sites": [["Cs", "4a", 0, 0, 0], ["F", "4b", 0.5, 0.5, 0.5]], "relaxed_in": "revPBE+D3", "starting_structure": "a measured one from the Crystallography Open Database"}, "values": {"electronic_permittivity": 2.25, "static_permittivity": 10.9, "refractive_index": 1.499, "birefringence": 0, "lowest_optical_vibration_at_Γ_in_cm⁻¹": 99, "highest_vibration_at_Γ_without_the_longitudinal_shift_in_cm⁻¹": 99, "highest_vibration_at_Γ_with_the_longitudinal_shift_in_cm⁻¹": 219}, "notes_on_the_results": {"notes": ["Electronic permittivity ε∞, with the ions held: 2.25. Well below the gap and above the vibrations, the mean gives a refractive index of 1.499.", "Born charges in e, as means over directions: Cs +1.30, F −1.30.", "Static permittivity, with the ions free and the cell held: 10.9. The ions' part comes from the vibration at 99 cm⁻¹, whose kinetic energy is 87% F and 13% Cs.", "Optical vibrations at Γ, without the longitudinal shift, in cm⁻¹: 99* (×3). Those marked * are infrared-active. With the field that a long polar wave brings, the highest frequency in any direction is 219 cm⁻¹."]}, "run_times": {"this_calculation": ["Our DFT code, revPBE+D3 DFPT Γ-point phonons, permittivity and Born charges with their ground state (2 atoms, 6×6×6 k-mesh): 6 s on 4 vCPUs (AMD EPYC)."]}}